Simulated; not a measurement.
{"formula": "V12WSi3", "space_group": "Pmmm", "property": "electric field gradients and quadrupole couplings", "method": {"name": "r²SCAN", "program": "dft", "known_error": "In our tests on 74 crystals, 83 quadrupole couplings of various elements lay typically 10% from the measured ones, and within 25% four times in five, though small ones can be far off."}, "notes": ["The gradients are for atoms at rest. Vzz is the tensor's principal value of largest size. A coupling is the size of eQVzz/h, for the isotope's tabulated quadrupole moment Q (Stone, IAEA, INDC(NDS)-0833, 2021). A site's number counts its element's sites in the structure's order.", "Spin–orbit coupling is left out, which can move the gradients at and beside W. In our tests it moved some heavy elements' by next to nothing, and Bi's in Bi₂Se₃ by over half.", "We haven't compared a gradient at W with measurement, so the known error doesn't cover it."], "caution": "Some of these results are doubtful; see the notes after them.", "structure": {"cell": {"a": 4.693, "b": 4.745, "c": 9.418}, "sites": [["V", "2i", 0.2494, 0, 0], ["V", "2j", 0.2569, 0, 0.5], ["V", "2r", 0, 0.5, 0.1278], ["V", "2r", 0, 0.5, 0.3744], ["V", "4v", 0.5, 0.2512, 0.2546], ["W", "1f", 0.5, 0.5, 0], ["Si", "1h", 0.5, 0.5, 0.5], ["Si", "2q", 0, 0, 0.2523]], "relaxed_in": "r²SCAN", "starting_structure": "a guess, made by putting other elements into a structure that a learned potential had relaxed, and scaling its cell"}, "values": {"sites": {"V1": {"Vzz_1e21_V_per_m2": -3.77, "asymmetry": 0.12, "Vzz_axis": "along b", "isotope": "51V", "quadrupole_coupling_size_MHz": 4.74, "highest_NQR_line_MHz": 1.01}, "V2": {"Vzz_1e21_V_per_m2": 3.89, "asymmetry": 0.23, "Vzz_axis": "along a (towards a neighbouring V)", "isotope": "51V", "quadrupole_coupling_size_MHz": 4.9, "highest_NQR_line_MHz": 1.04}, "V3": {"Vzz_1e21_V_per_m2": -3.64, "asymmetry": 0.86, "Vzz_axis": "along a", "isotope": "51V", "quadrupole_coupling_size_MHz": 4.58, "highest_NQR_line_MHz": 0.903}, "V4": {"Vzz_1e21_V_per_m2": 2.2, "asymmetry": 0.83, "Vzz_axis": "along c (towards a neighbouring V)", "isotope": "51V", "quadrupole_coupling_size_MHz": 2.77, "highest_NQR_line_MHz": 0.55}, "V5": {"Vzz_1e21_V_per_m2": -2.26, "asymmetry": 0.89, "Vzz_axis": "at 84° to its shortest bond (to V)", "isotope": "51V", "quadrupole_coupling_size_MHz": 2.85, "highest_NQR_line_MHz": 0.558}, "W": {"Vzz_1e21_V_per_m2": 8.64, "asymmetry": 0.79}, "Si1": {"Vzz_1e21_V_per_m2": -0.63, "asymmetry": 0.37}, "Si2": {"Vzz_1e21_V_per_m2": -0.2, "asymmetry": 0.76}}}, "ground_state": {"method": "r²SCAN", "program": "dft", "energy_above_hull_meV_per_atom": 22, "magnetic_order": "none"}, "notes_on_the_results": {"notes": ["By Löwdin's projections, V1's d orbitals hold 4.04 electrons, and dxy + dx²−y² − (dxz + dyz)/2 − dz² is +0.03, with z along the axis of Vzz; V2's d orbitals hold 4.07 electrons, and dxy + dx²−y² − (dxz + dyz)/2 − dz² is −0.13, with z along the axis of Vzz; V3's d orbitals hold 4.04 electrons, and dxy + dx²−y² − (dxz + dyz)/2 − dz² is +0.04, with z along the axis of Vzz. These counts move charge from anions to cations, so they compare only between sites with like neighbours, and to about 0.03 electron. A positive imbalance makes Vzz more positive, but uneven p orbitals, which aren't counted, often outweigh it.", "At W, Si1 and Si2, a coarser mesh of k-points may change the gradient by up to a quarter, or by 0.04 × 10²¹ V/m² where it is small.", "Where the asymmetry is near 1, Vzz's sign and axis say little."]}, "run_times": {"this_property": ["r²SCAN single point with electric field gradients, 2 runs (16 atoms): 22 s (448 k-points) and 40 s (900 k-points) on 16 vCPUs (Intel Xeon).", "r²SCAN single point (16 atoms, 448 k-points): 24 s on 16 vCPUs (Intel Xeon).", "Together these used 23 vCPU-minutes."]}}